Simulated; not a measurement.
{"formula": "Ti15TaO32", "space_group": "P-4m2", "property": "magnetic ground state among collinear orders", "method": {"name": "r²SCAN+U (U = 1.4 eV on Ti)", "program": "dft", "known_error": "On oxides and halides with a U in our tests, it told rightly whether a magnet has a net moment or is an antiferromagnet in 158 of 184, missed measured ordered moments by 0.3 μB on average, and gave an order to 10 of 11 that really have none. Its competing phases and elements may have used one too. Put on one zero, their energies agreed within 0.13 meV per atom in nine of ten, but about one magnetic run in fifty ended in another state."}, "notes": ["The values leave out spin–orbit coupling."], "caution": "Some of these results are doubtful; see the notes after them.", "values": {"magnetic_order": "none", "kind_of_order_is_decided_in_this_method": true, "net_moment_μB_per_formula_unit": 0.0}, "structure": {"cell": {"a": 7.603, "c": 9.606}, "sites": [["Ti", "1a", 0, 0, 0], ["Ti", "2g", 0, 0.5, 0.0018], ["Ti", "4i", 0.2478, 0.2478, 0.5], ["Ti", "4j", 0.2492, 0, 0.7506], ["Ti", "4k", 0.2456, 0.5, 0.7428], ["Ta", "1b", 0.5, 0.5, 0], ["O", "2e", 0, 0, 0.207], ["O", "2f", 0.5, 0.5, 0.2091], ["O", "2g", 0, 0.5, 0.2064], ["O", "2g", 0, 0.5, 0.7915], ["O", "4j", 0.2496, 0, 0.5424], ["O", "4j", 0.2504, 0, 0.9575], ["O", "4k", 0.2491, 0.5, 0.9565], ["O", "4k", 0.2489, 0.5, 0.5418], ["O", "8l", 0.2497, 0.2497, 0.7068]], "relaxed_in": "r²SCAN+U (U = 1.4 eV on Ti)", "starting_structure": "a guess, made by putting other elements into another crystal's structure, and relaxing or resizing it with learned potentials"}, "ground_state": {"method": "r²SCAN+U", "program": "dft", "energy_above_hull_meV_per_atom": 1}, "notes_on_the_results": {"notes": ["No lower state came from starting with parallel or opposed spins.", "The ground state's Fermi level lies about 0.4 eV above a gap of about 2.8 eV, with 1 electron between them for every 48 atoms. A functional without exact exchange, or a high symmetry, can spread out a carrier that the real crystal traps.", "The crystal comes out as a metal with its U, which suits insulators: a U favours moments, and an order of charges or orbitals that would open a gap can be missed."]}}